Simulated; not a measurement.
{"formula": "Li2Pb2NpO6", "space_group": "P-3", "property": "orbital make-up of the electronic states", "method": {"name": "r²SCAN+rVV10, with Löwdin's projections of the states", "program": "our DFT code", "known_error": "In our tests on 61 crystals, our DFT code and VASP agreed within 0.05 eV on a centre and 1 point on a share nine times in ten, but another choice of orbitals often changes a share by 10 to 60% of itself, and typically moves a centre by 0.1 eV, or by 0.3 for an early metal's d and 0.7 for a metal's p."}, "notes": ["Our DFT code projects the states on free atoms' orbitals, made orthogonal by Löwdin's method, and our own script averages over energy, so counts and shares are approximate.", "A shell's centre is the mean energy of the middle 80% of its filled states, over all its element's atoms, and its marks are the means around their 10% and 90% points. Its count includes its share of the bonds, so a formally empty shell has one too.", "What a shell has below the lowest energy that is counted, as in the 2s bands of N, O and F, is left out, so its count can be short.", "Energies are from the valence-band top, and states are counted down to −12 eV, or −17 for Pb 6s. A shell may have gaps between its marks, so its centre is a mean and needn't be a level. Weight in a distant band can pull a mark far out, and the centre too.", "In reality the 5f states of Np are much changed by spin–orbit coupling and by correlation, which are left out, so their figures are only a rough guide.", "The shares of the highest filled and the lowest empty state are means over any states that are degenerate with them. Those within 0.3 eV can differ, since a flatter band nearby can outweigh that state.", "The rest of the states lies in shells that aren't named, such as most elements' outer s, or in no orbital, as between the atoms. Most metals' empty p shells aren't projected on, so their neighbours' counts and shares take in part of that weight.", "The d shell of Np is wide enough to take in part of the neighbours' states, so its weight in the filled states can be too high.", "These states are calculated without spin–orbit coupling, which would split Pb 6p.", "The remaining notes are on the crystal's structure and ground state.", "A partly filled 5f shell has several states in r²SCAN, and a calculation can end in one that is up to 0.1 eV per atom above the lowest, with another gap and another ranking of the magnetic orders.", "The ground state's moments on neptunium are the spins alone, without the orbital moments that spin–orbit coupling brings. The real moments on neptunium, and their order, may be quite different, or they may vanish.", "r²SCAN puts the filled 5f levels of neptunium too high and the empty ones too low, so the real gap may be much wider than r²SCAN's, as it was by 1.5 to 2 eV in our tests of three dioxides.", "With spin–orbit coupling a gap in r²SCAN+rVV10 is usually too narrow, so it needn't be nearer the real one than the gap without.", "r²SCAN+rVV10 can choose the wrong magnetic order, or give one to a crystal that really has none."], "caution": "The crystal's structure or ground state is in some doubt; see the notes after the results.", "structure": {"cell": {"a": 5.352, "c": 6.996}, "sites": [["Li", "2d", "1/3", "2/3", 0.0861], ["Pb", "2d", "1/3", "2/3", 0.6476], ["Np", "1a", 0, 0, 0], ["O", "6g", 0.012, 0.3259, 0.8353]], "relaxed_in": "r²SCAN+rVV10", "starting_structure": "a calculated one from the Alexandria database"}, "values": {"filled_shells": {"Pb 6s": {"electrons_per_atom": 1.7, "centre_eV": -6.08, "lower_mark_eV": -8.1, "upper_mark_eV": -1.2}, "Pb 6p": {"electrons_per_atom": 1.1, "centre_eV": -2.86, "lower_mark_eV": -4.7, "upper_mark_eV": -1.0}, "Np 6d": {"electrons_per_atom": 1.7, "centre_eV": -3.61, "lower_mark_eV": -4.8, "upper_mark_eV": -2.3}, "Np 5f": {"electrons_per_atom": 3.6, "centre_eV": -1.61, "lower_mark_eV": -3.3, "upper_mark_eV": 0.0}, "O 2p": {"electrons_per_atom": 4.8, "centre_eV": -2.44, "lower_mark_eV": -4.3, "upper_mark_eV": -1.0}}, "shares_within_0.3_eV_of_the_valence_band_top_percent": {"Np 5f": 99, "O 2p": 1}, "shares_within_0.3_eV_of_the_conduction_band_bottom_percent": {"Np 5f": 78, "Pb 6p": 11, "O 2p": 7, "the rest": 3}, "shares_of_the_highest_filled_state_percent": {"Np 5f": 99, "O 2p": 1}, "shares_of_the_lowest_empty_state_percent": {"Np 5f": 47, "Pb 6p": 41, "O 2p": 4, "the rest": 8}, "other_spins_edge_below_the_valence_band_top_eV": 0.36, "other_spins_edge_above_the_conduction_band_bottom_eV": 0.17, "top_and_bottom_have_opposite_spins": false}, "ground_state": {"method": "r²SCAN+rVV10", "program": "our DFT code", "energy_above_hull_meV_per_atom": 63, "magnetic_order": "ferromagnetic", "kind_of_order_is_decided_in_this_method": false}, "notes_on_the_results": {"notes": ["The remaining notes are on the crystal's structure and ground state.", "The magnetic order is undecided, since the lowest states are too close to rank with confidence.", "The gap depends on the order: in r²SCAN+rVV10 and on the same k-points, another state, with opposed spins and no net moment, has a gap that is 0.06 eV wider."]}, "run_times": {"this_property": ["Our DFT code, r²SCAN+rVV10 single point with density of states (11 atoms, 144 k-points, 1,152-point k-mesh for the density of states, spin-polarised): 36 s on 16 vCPUs (Intel Xeon)."]}}